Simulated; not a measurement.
{"formula": "Hf2AgAu", "space_group": "Pmma", "property": "Bader charges", "method": {"name": "r²SCAN, with Bader's analysis of the density", "program": "our DFT code", "known_error": "In our tests on over 100 crystals, our DFT code's and VASP's mean charges of an element differed by 0.01 e in the median, and by about 0.3 e at most, in perchlorates, where our DFT code's match a calculation with all the electrons."}, "notes": ["Sites are numbered by element in the order of the structure's list, and are given only where an element's atoms differ by 0.05 e or more.", "A Bader charge is not an oxidation state: in a salt it's usually smaller, and in an alloy it also counts how the atoms share the space.", "Our own script averages the atoms' charges, and gives any maximum of the density on a bond between two like atoms of a non-metal or metalloid to those atoms.", "Electrons between the atoms, as in an electride, count as an atom's unless the density has a maximum there.", "The values leave out spin–orbit coupling."], "values": {"mean_charges_e": {"Hf": 0.91, "Ag": -0.64, "Au": -1.18}, "charges_of_unlike_sites_e": {"Hf1": 0.71, "Hf2": 1.11}, "mean_basin_volumes_Å3": {"Hf": 17.5, "Ag": 19.5, "Au": 22.7}}, "structure": {"cell": {"a": 4.884, "b": 4.883, "c": 6.463}, "sites": [["Hf", "2e", 0.25, 0, 0.1413], ["Hf", "2f", 0.25, 0.5, 0.8516], ["Ag", "2e", 0.25, 0, 0.6147], ["Au", "2f", 0.25, 0.5, 0.3732]], "relaxed_in": "r²SCAN", "starting_structure": "a calculated one from the Open Quantum Materials Database"}, "ground_state": {"method": "r²SCAN", "program": "our DFT code", "energy_above_hull_meV_per_atom": 0, "magnetic_order": "none"}, "run_times": {"this_property": ["Our DFT code, r²SCAN single point with Bader charges (8 atoms, 588 k-points): 42 s on 4 vCPUs (AMD EPYC)."]}}